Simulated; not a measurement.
{"material": "amorphous B₆₃Sr₃₇ oxide", "family": "silicate glasses and oxynitrides", "design": {"base": "B", "second": "Sr", "second_percent": 37, "third": null, "third_percent": 0, "fourth": null, "fourth_percent": 0, "nitrogen": 0}, "nominal_atomic_percent": {"B": 27.21, "O": 56.8, "Sr": 15.98}, "method": "One cell of this glass, which learned potentials quenched from the melt and DFT then relaxed. One cell's values scatter about the glass's. Springs kept the hot anions from pairing. So fast a quench leaves more disorder than a real glass has, and the composition may really crystallise or unmix. VASP then calculated the cells in r²SCAN+rVV10 at one k-point, without spin. A cell counts as relaxed if no force is over 0.15 eV/Å. A learned potential proposes how the ions follow a strain or a field, and directions in which it slides are pinned. That can leave one cell's modulus a fifth too high. The moduli are Voigt's averages, an upper bound. Neighbours are counted within 1.32 times the cation's usual distance to its three nearest anions, and their means are over the cations. The mean bond length averages each kind of bond's median. The formation energy is from the elements' crystals and molecules, whose runs had their own cutoff and k-meshes, with no correction. The electrons' responses are plain r²SCAN's. The spectrum is of independent electrons on a finer mesh, with the empty bands raised by HSE06's shift. Tauc's line is fitted where α is 30,000 to 200,000 per cm, and no gap is given where it ends well below the cells' lowest transitions. The index is at 633 nm, from ε∞ in a finite field, with that spectrum's dispersion.", "check_against_measurements": {"summary": "Against measurements on dense films and bulk glasses of oxides and oxynitrides, this method's mean error, and its root-mean-square error in a change, were: density 1% low and 5% (45 cases); Young's modulus 18% low and 21% (29 cases); index 1% high and 3% (34 cases); dielectric constant κ 3% low and 37% (76 cases); Tauc gap 13% low and 23% (31 cases, and 1 with no value). Over amorphous materials of all sorts, they were 1% high and 2% for 50 bond lengths, and 1% high and 13% for 53 coordination numbers. No formation energy or thermal conductivity was compared.", "properties": {"density": {"bar": "met", "least_change_taken_as_resolved": "12%"}, "Young's modulus": {"bar": "missed, with an error in a change of 21% (23% among films), against a bar of 11% and 64% for predicting no change", "least_change_taken_as_resolved": "26%"}, "refractive index": {"bar": "missed, with an error in a change of 4.1% among films, against a bar of 3.5% and 19% for predicting no change", "least_change_taken_as_resolved": "7%"}, "dielectric constant κ": {"bar": "missed, with an error in a change of 37% (45% among films), against a bar of 15% and 90% for predicting no change", "least_change_taken_as_resolved": "57%"}, "Tauc gap": {"bar": "missed, with an error in a change of 23%, against a bar of 9% and 39% for predicting no change", "least_change_taken_as_resolved": "26%"}, "mean bond length": {"bar": "missed, with an error in a change of 2.7% among films, against a bar of 2% and 22% for predicting no change", "least_change_taken_as_resolved": "4%"}, "mean coordination number": {"bar": "missed, with an error in a change of 13% (15% among films), against a bar of 10% and 69% for predicting no change", "least_change_taken_as_resolved": "17%"}}}, "atoms_in_the_cell": {"B": 26, "O": 55, "Sr": 16}, "density_g_per_cm3": 3.515, "youngs_modulus_gpa": 50.421, "mean_coordination": 4.952, "mean_bond_length_angstrom": 2.131, "formation_energy_ev_per_atom": -2.895, "static_dielectric_constant": 9.251, "refractive_index": 1.647, "tauc_gap_ev": 6.419, "bulk_modulus_gpa": 53.989, "shear_modulus_gpa": 18.753, "electronic_dielectric_constant": 2.67, "hse06_gap_between_levels_at_gamma_ev": 5.619, "failures": [], "structure_from_the_learned_potential": {"cubic_cell_side_angstrom": 10.705, "positions_angstrom": {"B": [[8.525, 3.537, 5.925], [2.604, 4.749, 4.44], [3.667, 0.285, 1.805], [10.694, 3.13, 10.003], [6.977, 0.541, 6.857], [2.376, 2.476, 5.647], [1.392, 5.404, 2.69], [1.262, 9.529, 9.202], [9.592, 8.241, 1.606], [3.034, 9.83, 7.565], [7.175, 5.595, 5.306], [6.375, 6.573, 9.245], [8.711, 6.286, 8.662], [0.879, 0.437, 4.949], [3.419, 8.223, 5.82], [2.586, 6.479, 7.407], [10.571, 9.878, 3.109], [8.144, 10.043, 2.536], [4.329, 5.192, 9.094], [7.435, 9.736, 4.858], [9.008, 4.805, 3.972], [1.403, 3.374, 1.263], [4.775, 6.158, 0.774], [6.889, 1.002, 0.719], [6.667, 2.258, 5.276], [2.48, 1.748, 1.315]], "O": [[8.227, 8.787, 5.292], [4.105, 8.46, 4.706], [7.9, 0.202, 1.387], [4.78, 3.865, 8.906], [7.365, 4.538, 6.171], [6.134, 6.418, 5.441], [1.293, 6.812, 7.36], [3.007, 0.541, 0.582], [1.728, 1.526, 4.859], [3.538, 7.041, 6.536], [6.895, 2.333, 1.016], [9.431, 2.64, 10.156], [3.878, 4.736, 4.094], [0.044, 0.151, 5.915], [2.789, 3.028, 0.723], [4.319, 7.283, 1.409], [4.322, 9.788, 7.889], [1.721, 5.776, 4.036], [0.989, 10.251, 3.816], [6.418, 7.827, 9.713], [0.001, 8.775, 2.3], [9.005, 3.079, 7.144], [6.552, 10.412, 5.775], [8.335, 8.664, 2.051], [3.399, 1.442, 2.535], [3.005, 5.426, 8.22], [6.46, 1.831, 6.686], [5.298, 6.165, 8.496], [7.495, 5.714, 9.246], [3.274, 2.121, 6.554], [9.555, 4.272, 5.13], [7.962, 5.734, 4.162], [10.619, 9.608, 9.009], [7.967, 2.522, 4.96], [9.815, 5.604, 9.008], [1.082, 1.909, 1.523], [8.575, 7.411, 7.934], [7.104, 10.071, 3.548], [3.968, 5.669, 10.429], [9.676, 7.495, 0.525], [9.342, 4.466, 2.745], [7.735, 0.118, 7.859], [4.256, 9.896, 2.215], [0.47, 3.98, 0.332], [9.415, 10.565, 3.163], [5.608, 2.406, 4.5], [6.204, 0.398, 10.434], [1.494, 4.058, 2.502], [5.93, 5.551, 1.209], [1.977, 8.706, 9.975], [2.077, 3.838, 5.41], [2.034, 10.449, 8.335], [0.816, 2.87, 8.943], [2.582, 9.241, 6.354], [1.202, 6.332, 1.779]], "Sr": [[4.268, 0.346, 4.704], [4.433, 9.198, 10.388], [6.1, 7.448, 3.151], [8.728, 5.262, 0.64], [4.985, 3.459, 2.244], [7.155, 2.934, 8.988], [9.354, 2.154, 2.129], [10.327, 8.517, 6.617], [3.171, 2.049, 9.089], [6.262, 8.198, 7.039], [10.111, 1.132, 7.974], [1.254, 6.395, 10.117], [8.277, 9.343, 9.937], [4.783, 4.384, 6.372], [2.47, 8.111, 2.732], [0.275, 4.548, 7.114]]}}, "structure_relaxed_by_dft": {"cubic_cell_side_angstrom": 10.658, "positions_angstrom": {"B": [[8.513, 3.474, 5.846], [2.483, 4.702, 4.427], [3.669, 0.334, 1.807], [10.6, 3.108, 9.884], [6.889, 0.573, 6.815], [2.278, 2.393, 5.573], [1.335, 5.318, 2.668], [1.265, 9.444, 9.205], [9.472, 8.174, 1.603], [3.017, 9.825, 7.56], [7.226, 5.637, 5.298], [6.299, 6.517, 9.12], [8.609, 6.215, 8.602], [0.865, 0.29, 4.984], [3.407, 8.195, 5.806], [2.541, 6.449, 7.392], [10.552, 9.673, 3.187], [8.195, 10.248, 2.527], [4.308, 5.17, 9.01], [7.399, 9.734, 4.821], [9.055, 4.938, 3.977], [1.318, 3.337, 1.209], [4.878, 6.173, 0.782], [6.992, 1.144, 0.8], [6.628, 2.254, 5.174], [2.493, 1.787, 1.285]], "O": [[8.153, 8.752, 5.258], [4.146, 8.441, 4.722], [8.029, 0.762, 1.717], [4.728, 3.834, 8.775], [7.376, 4.49, 6.062], [6.112, 6.367, 5.353], [1.244, 6.771, 7.323], [3.117, 0.626, 0.535], [1.54, 1.499, 4.773], [3.484, 6.989, 6.493], [6.702, 2.485, 0.723], [9.328, 2.662, 9.933], [3.739, 4.703, 4.023], [0.023, 0.064, 5.954], [2.744, 3.103, 0.738], [4.419, 7.306, 1.403], [4.31, 9.822, 7.886], [1.553, 5.695, 4.039], [1.037, 9.981, 3.918], [6.327, 7.762, 9.611], [10.596, 8.546, 2.402], [8.995, 2.994, 7.043], [6.495, 10.388, 5.737], [8.306, 8.948, 1.791], [3.349, 1.484, 2.537], [2.948, 5.431, 8.249], [6.383, 1.865, 6.585], [5.255, 6.124, 8.313], [7.397, 5.64, 9.168], [3.197, 1.98, 6.432], [9.579, 4.176, 5.029], [8.177, 5.972, 4.324], [10.57, 9.442, 8.999], [7.954, 2.45, 4.875], [9.721, 5.541, 8.923], [1.076, 1.843, 1.429], [8.457, 7.349, 7.875], [7.115, 10.1, 3.52], [4.115, 5.646, 10.384], [9.486, 7.264, 0.649], [9.253, 4.617, 2.722], [7.614, 0.178, 7.849], [4.202, 9.884, 2.257], [0.403, 3.943, 0.284], [9.486, 10.486, 3.253], [5.587, 2.446, 4.387], [6.435, 0.183, 0.009], [1.256, 3.946, 2.516], [6.021, 5.573, 1.286], [2.009, 8.664, 10.001], [2.005, 3.766, 5.394], [1.997, 10.4, 8.34], [0.834, 2.83, 8.864], [2.584, 9.217, 6.349], [1.43, 6.205, 1.712]], "Sr": [[4.261, 0.349, 4.651], [4.48, 9.206, 10.389], [6.239, 7.515, 3.079], [8.476, 4.863, 0.58], [4.939, 3.502, 2.155], [7.088, 2.873, 8.855], [9.867, 2.295, 3.05], [10.229, 8.389, 6.579], [3.135, 2.057, 9.005], [6.168, 8.177, 6.965], [10.047, 1.059, 8.016], [1.086, 6.405, 10.076], [8.221, 9.223, 9.888], [4.769, 4.384, 6.259], [2.541, 8.008, 2.728], [0.268, 4.49, 7.104]]}}, "run_times": ["melt and quench on the learned potential PET-MAD-S 1.6 (with VASP's single points, to correct its pressure), 6 runs (97 to 102 atoms): 5,573 to 7,190 s each on 4 vCPUs (AMD EPYC).", "r²SCAN+rVV10 relaxation in VASP, 6 runs (97 to 102 atoms): 400 to 1,805 s each on 16 vCPUs (AMD EPYC, Intel Xeon).", "r²SCAN response to a field in VASP, 4 runs (97 to 102 atoms): 604 to 1,749 s each on 16 vCPUs (AMD EPYC, Intel Xeon).", "r²SCAN+rVV10 force constants in VASP, 4 runs (97 to 102 atoms): 419 to 858 s each on 16 vCPUs (AMD EPYC).", "r²SCAN+rVV10 elastic constants in VASP, 5 runs (97 to 102 atoms): 1,308 to 1,887 s each on 16 vCPUs (AMD EPYC, Intel Xeon).", "HSE06 levels in VASP, 4 runs (97 to 102 atoms): 102 to 195 s each on 16 vCPUs (AMD EPYC, Intel Xeon).", "r²SCAN optical spectrum in VASP, 4 runs (97 to 102 atoms): 403 to 975 s each on 16 vCPUs (AMD EPYC, Intel Xeon).", "r²SCAN+rVV10 elastic constants in VASP, with no result: 1,884 s on 16 vCPUs (AMD EPYC)."]}